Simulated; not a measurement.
{"formula": "Cs3CeSb2Te6", "space_group": "C2/m", "property": "refractive index and optical absorption", "method": {"name": "r²SCAN+rVV10 by independent particles, moved to HSE06's gap, without excitons, local fields, phonons or spin–orbit coupling", "program": "dft", "known_error": "We have no test on magnets, and in our tests on 54 other crystals with direct gaps over 1.2 eV, it missed the refractive index measured below the gap by 3% on average."}, "notes": ["Spin–orbit coupling, which is left out, splits a partly filled f shell, and may change the gap and this spectrum markedly.", "The onsets share the error of HSE06's gap. We have no test on such magnets, and in our tests on 44 magnetic insulators of 3d metals HSE06 missed the measured gap by 0.7 eV on average.", "The remaining notes are on the crystal's structure and ground state.", "r²SCAN leaves the 4f electron of trivalent Ce at the Fermi level, which can make an insulator a metal. A partly filled 4f shell has several states in r²SCAN, and a calculation can end in one that is up to 0.1 eV per atom above the lowest.", "r²SCAN+rVV10 can choose the wrong magnetic order, or give one to a crystal that really has none."], "caution": "Some of these results are doubtful; see the notes after them.", "values": {"refractive_index_at_long_wavelengths": 2.83, "electronic_permittivity": 7.98, "refractive_index_at_589_nm": 3.21, "refractive_index_at_589_nm_by_polarisation": {"perpendicular to the ab plane": 2.91, "at 7° from b": 3.34, "at 7° from a": 3.35}, "birefringence_at_long_wavelengths": 0.263, "birefringence_at_589_nm": 0.44, "abbe_number": null, "onset_of_direct_absorption_at_1_per_μm_eV": 2.84, "onset_above_band_gap_eV": 0.86, "onset_of_direct_absorption_at_10_per_μm_eV": 3.01, "direct_absorption_at_589_nm_per_μm": 0.029, "efficiency_of_an_ideal_solar_cell_0.5_μm_thick_by_direct_absorption_percent": 5.7}, "structure": {"cell": {"a": 7.923, "b": 13.723, "c": 9.234, "beta": 106.64}, "sites": [["Cs", "2a", 0, 0, 0], ["Cs", "4g", 0, 0.3372, 0], ["Ce", "2d", 0, 0.5, 0.5], ["Sb", "4h", 0, 0.167, 0.5], ["Te", "4i", 0.2196, 0, 0.6903], ["Te", "8j", 0.2362, 0.3281, 0.6923]], "relaxed_in": "r²SCAN+rVV10", "starting_structure": "a calculated one from the Alexandria database"}, "ground_state": {"method": "r²SCAN+rVV10", "program": "dft", "energy_above_hull_meV_per_atom": 23, "magnetic_order": "antiferromagnetic", "kind_of_order_is_decided_in_this_method": false}, "notes_on_the_results": {"notes": ["Every transition is moved up by 1.04 eV, which makes the least direct gap 2.04 eV, as in HSE06. The band gap in HSE06 is 1.98 eV, and without phonons nothing is absorbed between the two.", "The transition across r²SCAN+rVV10's least direct gap is forbidden or nearly so: its Kane energy 2|p|²/m is under 0.01 eV. The first transition at that point whose mean Kane energy is 1 eV or more lies 1.12 eV higher.", "Direct absorption that is under 1 per μm, but can still matter in a thick piece, begins at the least direct gap of 2.04 eV.", "The polarisations' onsets lie close together: their spread, from where one reaches 1 per μm to where all do, is 0.07 eV.", "Up to 9 eV, the mean ε₂, smoothed by 0.1 eV, has peaks of 19 at 3.9 eV, 5.9 at 6.5 eV and 3.3 at 8.6 eV.", "Light of 589 nm lies above the direct gap, so the index there is the real part of a complex one, which we haven't tested and which can change fast with the wavelength. The mean index rises by 0.4207 from 656 to 486 nm, for an Abbe number of 5.3, which doesn't count, since the crystal absorbs at or near those wavelengths.", "Sunlight (AM1.5G) offers 15.0 mA/cm² above the band gap of 1.98 eV, of which a film 500 nm thick on a mirror, with no reflection at its front, absorbs 3.7 by direct transitions. With only the radiative loss of a perfect absorber with that gap, a film's efficiency would be 5.7%. That is as uncertain as the absorption near the edge.", "The shift exceeds the gap that it corrects, so the strength of the absorption near the edge is uncertain. Where that absorption is strong, the index is uncertain too, even at long wavelengths. In a magnet one shift for all transitions is crude, and those within an ion's own shell, which colour many such crystals, are missing. If p, d or f levels of Sb and Te form a band edge, spin–orbit coupling mixes them, which can brighten a weak or forbidden transition, though not one that parity forbids. r²SCAN+rVV10 misplaces the f levels of Ce, so the transitions from or to them are unreliable.", "The remaining notes are on the crystal's structure and ground state.", "The magnetic order is undecided, since the states that were compared may fill their orbitals differently.", "Beside the open 4f shell of trivalent Ce, the gap in r²SCAN+rVV10 usually opens at the 4f levels, and one of this size was typically a third of HSE06's in our tests."]}, "run_times": {"this_property": ["HSE06 single point with band energies (24 atoms, 6 k-points, bands at 6 k-points, spin-polarised): 26 min on 32 vCPUs (Intel Xeon).", "r²SCAN+rVV10 single point with independent-particle optics, with its SCF unconverged (24 atoms, 48 k-points, 184 empty bands, spin-polarised): 18 min on 16 vCPUs (Intel Xeon).", "r²SCAN+rVV10 single point with independent-particle optics, 2 runs (24 atoms, 48 k-points, spin-polarised): 7.1 min (1 k-point for the optics, 66 empty bands) and 4.6 h (184 empty bands, k·p interpolation between the k-points) on 16 vCPUs (Intel Xeon).", "Together these used 94 vCPU-hours."]}}